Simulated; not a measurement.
{"formula": "TlBiCr2O8", "space_group": "P-3", "property": "refractive index and optical absorption", "method": {"name": "r²SCAN by independent particles, moved to HSE06's gap, without excitons, local fields, phonons or spin–orbit coupling", "program": "dft", "known_error": "In our tests on 54 crystals with direct gaps over 1.2 eV, it missed the refractive index measured below the gap by 3% on average, while Abbe numbers were about a quarter too high, and absorption near the edge was often only half the measured."}, "notes": ["If p, d or f levels of Tl and Bi form a band edge, spin–orbit coupling mixes them, which can brighten a weak or forbidden transition, though not one that parity forbids.", "The chromate ion also absorbs light below this gap, by an excitation within the ion, so the gap is no edge of absorption. The onsets and the Abbe number are then too high, and the index too low.", "The onsets share the error of HSE06's gap. We have no test on chromates, and in our tests on 35 oxides of other early transition metals with wide gaps, HSE06 lay 1.0 eV above the measured edge of absorption on average.", "The remaining notes are on the crystal's structure and ground state.", "With spin–orbit coupling a gap in r²SCAN is usually too narrow, so it needn't be nearer the real one than the gap without."], "caution": "Some of these results are doubtful; see the notes after them.", "values": {"refractive_index_at_long_wavelengths": 2.21, "electronic_permittivity": 4.88, "refractive_index_at_589_nm": 2.35, "refractive_index_at_589_nm_by_polarisation": {"across c": 2.36, "along c": 2.34}, "birefringence_at_long_wavelengths": 0.008, "birefringence_at_589_nm": 0.027, "abbe_number": 9.9, "onset_of_direct_absorption_at_1_per_μm_eV": 3.26, "onset_above_band_gap_eV": 0.2, "onset_of_direct_absorption_at_10_per_μm_eV": 3.35, "direct_absorption_at_589_nm_per_μm": 0, "efficiency_of_an_ideal_solar_cell_0.5_μm_thick_by_direct_absorption_percent": 2.3}, "structure": {"cell": {"a": 5.436, "c": 8.003}, "sites": [["Tl", "1a", 0, 0, 0], ["Bi", "1b", 0, 0, 0.5], ["Cr", "2d", "1/3", "2/3", 0.2486], ["O", "2d", "1/3", "2/3", 0.0489], ["O", "6g", 0.0712, 0.3571, 0.3159]], "relaxed_in": "r²SCAN", "starting_structure": "a calculated one from the Alexandria database"}, "ground_state": {"method": "r²SCAN", "program": "dft", "energy_above_hull_meV_per_atom": 0, "magnetic_order": "none"}, "notes_on_the_results": {"notes": ["Every transition is moved up by 0.86 eV, which makes the least direct gap 3.26 eV, as in HSE06. The band gap in HSE06 is 3.06 eV, and without phonons nothing is absorbed between the two.", "The transition across r²SCAN's least direct gap, at M, is weak: its Kane energy 2|p|²/m is 0.55 eV, as a mean over polarisations (0.80 across c and 0.06 along c). The first transition at that point whose mean Kane energy is 1 eV or more lies 2.11 eV higher. But absorption is strong just above that gap, so the transition across the least direct gap doesn't describe the edge.", "The polarisations' onsets lie close together: their spread, from where one reaches 1 per μm to where all do, is 0.05 eV.", "Up to 10 eV, the mean ε₂, smoothed by 0.1 eV, has peaks of 6.0 at 3.6 eV, 6.3 at 4.5 eV, 5.7 at 6.6 eV and 6.3 at 7.5 eV.", "Sunlight (AM1.5G) offers 1.5 mA/cm² above the band gap of 3.06 eV, of which a film 500 nm thick on a mirror, with no reflection at its front, absorbs 0.9 by direct transitions. With only the radiative loss of a perfect absorber with that gap, a film's efficiency would be 2.3%.", "Spin–orbit coupling, which is left out, narrows the least direct gap by 0.16 eV, and may move the onsets by as much.", "The remaining notes are on the crystal's structure and ground state.", "Without spin–orbit coupling, a wide gap in r²SCAN of an oxide of Bi is typically within about 10% of the measured edge of absorption."]}, "run_times": {"this_property": ["HSE06 single point with band energies (12 atoms, 48 k-points, bands at 2 k-points): 34 s on 16 vCPUs (Intel Xeon).", "r²SCAN single point with independent-particle optics (12 atoms, 81 k-points, 104 bands, k·p interpolation between the k-points): 80 s on 4 vCPUs (Intel Xeon).", "r²SCAN single point with independent-particle optics (12 atoms, 81 k-points, 1 k-point for the optics, 29 empty bands): 27 s on 4 vCPUs (Intel Xeon).", "Together these used 16 vCPU-minutes."]}}